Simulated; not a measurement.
{"formula": "KNbO2F2", "space_group": "P2_1/m", "property": "spin–orbit splittings at the band edges", "method": {"name": "r²SCAN with spin–orbit coupling", "program": "dft", "known_error": "In our tests on 11 semiconductors with no atom heavier than tellurium, r²SCAN's split-off energies were typically 5% under the measured ones (in Carrier and Wei, arXiv:cond-mat/0403409), while its gaps are usually too narrow, and its spin splittings have had only one test against measurement (Sakano et al., arXiv:1205.3005)."}, "notes": ["The bands, and so the gap, were made self-consistent with spin–orbit coupling, with no atom moved.", "The crystal has an inversion, which with time reversal keeps every level twofold, so no band's spins are split.", "Coordinates of k are in the reciprocal axes of the conventional cell.", "The remaining notes are on the crystal's structure and ground state.", "In a wide-gap oxide of Ti, V, Nb, Ta, Mo or W, the gap in r²SCAN is typically 0 to 15% below the measured edge of absorption, by our tests."], "values": {"r²SCAN_gap_without_the_coupling_eV": 3.25, "r²SCAN_gap_with_the_coupling_eV": 3.24, "valence_top_at": "zone-boundary point k = (0.5, 0, 0)", "conduction_bottom_at": "Γ", "valence_spin_splitting_meV": 0, "valence_spin_splitting_coefficient_α_eV_Å": 0, "conduction_spin_splitting_meV": 0, "conduction_spin_splitting_coefficient_α_eV_Å": 0}, "structure": {"cell": {"a": 4.011, "b": 5.913, "c": 8.15, "beta": 103.77}, "sites": [["K", "2e", 0.3317, 0.25, 0.6476], ["Nb", "2e", 0.0216, 0.25, 0.1529], ["O", "2a", 0, 0, 0], ["O", "2e", 0.5813, 0.25, 0.1689], ["F", "4f", 0.1699, 0.031, 0.3458]], "relaxed_in": "r²SCAN", "starting_structure": "a guess, made by putting other elements into another crystal's structure, and relaxing or resizing it with learned potentials"}, "ground_state": {"method": "r²SCAN", "program": "dft", "energy_above_hull_meV_per_atom": 0, "magnetic_order": "none"}, "notes_on_the_results": {"notes": ["Without the coupling, neither edge is a threefold level that lies clear of the other bands, so no split-off energy is given.", "The remaining notes are on the crystal's structure and ground state.", "The crystal's relaxation began in space group P2_1/c with 24 atoms in the primitive cell, and ended within 0.03 Å of the higher symmetry of space group P2_1/m."]}, "run_times": {"this_property": ["r²SCAN+SOC single point with band energies (12 atoms, 48 k-points, with a search for the band edges over many further k-points): 6 s on 16 vCPUs (AMD EPYC)."]}}